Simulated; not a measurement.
{"formula": "ZrO2", "space_group": "Pca2_1", "property": "a dopant's or impurity's charge states, levels and formation energy", "of": {"defect": "Au on Zr's site"}, "series": ["Guests on Zr's site in ZrO2 (Pca2_1)", "Au on Zr's site in different crystals"], "results": {"r²SCAN": {"method": {"name": "r²SCAN supercell at one k-point, searched from several starting structures in PBEsol, with more supplied afterwards, corrected for its size, and set against HSE06's band edges, with the energies of the states that are stable or nearly so from a larger supercell of 192 atoms", "program": "VASP 6.6.1 for the supercells and the alignment of the band edges, and our DFT code for the host's permittivities, gap in HSE06 and competing phases, with our own scripts for the search, the relaxations and the size correction", "known_error": "As it's run here, against 33 measured levels of 4d and 5d metals on a site (21 in Si or Ge), this method was 0.18 eV off on average, or 14% of the gap (35% at worst), and mostly too high, where guessing mid-gap is 26% off. Any that it didn't find in the gap (5) count as at its edge. That passed our mark. The tests of the method as it's run here weren't blind: the calculation, and our rules for which values count, were refined after results on those cases had been seen, though nothing was fitted to them. Formation energies were checked only for 8 interstitial 3d metals in Si, and were 0.43 eV (16%) from measured ones on average, and mostly too low.", "formation_energies": "They are VASP's, all lowered by 0.08 eV, which is our DFT code's difference from it on single points at a charge of −1, each with its own elements. That is because VASP's PAW files here are lighter."}, "values": {"host_band_gap_in_HSE06_eV": 5.5, "stable_charges": [1, 0, -1, -2, -3, -5], "further_charges_may_be_stable": true, "transition_levels": [{"charges": "+1/0", "above_valence_band_eV": 1.4, "below_conduction_band_eV": 4.09}, {"charges": "0/-1", "above_valence_band_eV": 1.58, "below_conduction_band_eV": 3.91}, {"charges": "-1/-2", "above_valence_band_eV": 2.99, "below_conduction_band_eV": 2.51}, {"charges": "-2/-3", "above_valence_band_eV": 3.36, "below_conduction_band_eV": 2.14}, {"charges": "-3/-5", "above_valence_band_eV": 4.22, "below_conduction_band_eV": 1.28}], "formation_energy_with_fermi_level_at_valence_band_top_eV": {"+1": 2.15, "0": 3.55, "-1": 5.13, "-2": 8.12, "-3": 11.48, "-4": 16.5, "-5": 19.92}, "formation_energy_with_fermi_level_in_mid_gap_eV": 2.39, "growth_for_these_energies": {"favours_the_defect": "most", "chemical_potentials_from_elements_at_0_K_eV": {"Au": 0.0, "Zr": -8.99}, "in_equilibrium_with": ["elemental Au", "O₂ gas at 1000 K and 1 bar"]}, "unpaired_electrons": {"+1": 0, "0": 1, "-1": 0, "-2": 1, "-3": 0, "-5": 0}}, "bader_charges": {"method": "Bader's partition of r²SCAN's density in our DFT code, on VASP's structures and spins, in units of e. They are usually much smaller than formal charges.", "by_the_cell's_charge": {"+1": {"guest": 1.68, "atom_that_it_replaces": 2.69, "nearest_neighbours": [{"element": "O", "count": 6, "mean_charge": -1.11, "in_the_perfect_crystal": -1.35}]}, "0": {"guest": 1.42, "atom_that_it_replaces": 2.69, "nearest_neighbours": [{"element": "O", "count": 5, "mean_charge": -1.14, "in_the_perfect_crystal": -1.35}]}, "−1": {"guest": 1.23, "atom_that_it_replaces": 2.69, "nearest_neighbours": [{"element": "O", "count": 4, "mean_charge": -1.18, "in_the_perfect_crystal": -1.35}]}, "−2": {"guest": 0.93, "atom_that_it_replaces": 2.69, "nearest_neighbours": [{"element": "O", "count": 4, "mean_charge": -1.24, "in_the_perfect_crystal": -1.35}]}, "−3": {"guest": 0.46, "atom_that_it_replaces": 2.69, "nearest_neighbours": [{"element": "O", "count": 3, "mean_charge": -1.22, "in_the_perfect_crystal": -1.34}]}, "−5": {"guest": -0.47, "atom_that_it_replaces": 2.69, "nearest_neighbours": [{"element": "Zr", "count": 2, "mean_charge": 2.54, "in_the_perfect_crystal": 2.69}, {"element": "O", "count": 2, "mean_charge": -1.27, "in_the_perfect_crystal": -1.34}]}}}, "second_code": {"method": "Our DFT code repeated the stable states in r²SCAN as single points on VASP's structures and spins, with its own PAW files and its own energies of the elements. It then searched each for a lower electronic state, with the spin free and the atoms held. The structures, the band edges, any change in a larger supercell and any hydrogen-like estimate are taken from the first calculation, so those aren't checked.", "levels_above_valence_band": {"(+1/0)": {"VASP_eV": 1.4, "dft_eV": 1.46, "difference_as_percent_of_the_gap": 0.9}, "(0/−1)": {"VASP_eV": 1.58, "dft_eV": 1.59, "difference_as_percent_of_the_gap": 0.1}, "(−1/−2)": {"VASP_eV": 2.99, "dft_eV": 3.02, "difference_as_percent_of_the_gap": 0.5}, "(−2/−3)": {"VASP_eV": 3.36, "dft_eV": 3.35, "difference_as_percent_of_the_gap": -0.3}, "(−3/−5)": {"VASP_eV": 4.22, "dft_eV": 4.22, "difference_as_percent_of_the_gap": 0.1}}, "formation_energy_from_the_elements_in_mid_gap": {"VASP_eV": 11.46, "dft_eV": 11.38, "difference_as_percent": -0.7}, "search_by_charge": {"+1": "It found no state more than 0.05 eV lower.", "0": "It found no state more than 0.05 eV lower.", "−1": "It found no state more than 0.05 eV lower.", "−2": "It found no state more than 0.05 eV lower.", "−3": "It found no state more than 0.05 eV lower.", "−5": "It found no state more than 0.05 eV lower."}}, "g0w0": {"method": "Our DFT code ran G₀W₀ from r²SCAN, without spin–orbit coupling, on the host's own cell, with a k-mesh of 3×3×3, and on the defect's closed shells, with the supercell's 96 sites and one k-point. A closed shell's quasiparticle gives the level with the atoms held, and our own code corrects that for the cell's size, taking its charge as a point. VASP's energy of the relaxation that follows is added where an electron leaves, and subtracted where one arrives. A level that takes several electrons at once is the mean of its steps. These levels weren't converged in the cell's size or checked against measurements, and a d or f level can depend strongly on the functional from which G₀W₀ starts.", "host's_gap_eV": 5.74, "levels": {"(+1/0)": {"r²SCAN's_level_as_percent_of_HSE06's_gap": 26, "G₀W₀'s_level_above_its_valence_band_eV": 1.25, "as_percent_of_its_gap": 22, "steps": [{"from_charge": 1, "to_charge": 0, "G₀W₀'s_level_with_the_atoms_held_eV": 2.6, "r²SCAN's_relaxation_energy_eV": 1.32, "change_in_a_larger_supercell_eV": -0.02}]}, "(0/−1)": {"r²SCAN's_level_as_percent_of_HSE06's_gap": 29, "G₀W₀'s_level_above_its_valence_band_eV": 1.31, "as_percent_of_its_gap": 23, "steps": [{"from_charge": -1, "to_charge": 0, "G₀W₀'s_level_with_the_atoms_held_eV": 0.5, "r²SCAN's_relaxation_energy_eV": 0.82, "change_in_a_larger_supercell_eV": -0.01}]}, "(−1/−2)": {"r²SCAN's_level_as_percent_of_HSE06's_gap": 54, "G₀W₀'s_level_above_its_valence_band_eV": 2.87, "as_percent_of_its_gap": 50, "steps": [{"from_charge": -1, "to_charge": -2, "G₀W₀'s_level_with_the_atoms_held_eV": 4.03, "r²SCAN's_relaxation_energy_eV": 1.12, "change_in_a_larger_supercell_eV": -0.04}]}, "(−2/−3)": {"r²SCAN's_level_as_percent_of_HSE06's_gap": 61, "G₀W₀'s_level_above_its_valence_band_eV": 3.22, "as_percent_of_its_gap": 56, "steps": [{"from_charge": -3, "to_charge": -2, "G₀W₀'s_level_with_the_atoms_held_eV": 1.45, "r²SCAN's_relaxation_energy_eV": 1.77}]}, "(−3/−5)": {"r²SCAN's_level_as_percent_of_HSE06's_gap": 77, "no_value_in_G₀W₀": "Some of the charge went to a band."}}}}, "HSE06": {"method": {"name": "HSE06 supercell at one k-point, with the atoms relaxed from where r²SCAN left them after a search in PBEsol, and from the structures that were supplied afterwards, and corrected for its size, with r²SCAN's changes of energy in a larger supercell of 192 atoms", "program": "Our DFT code, after the semilocal runs in VASP 6.6.1, with our own scripts for the search, the relaxations and the size correction", "known_error": "As it's run here, against 33 measured levels of 4d and 5d metals on a site (21 in Si or Ge), this method was 0.12 eV off on average, or 10% of the gap (32% at worst), and mostly too high, where guessing mid-gap is 26% off. Any that it didn't find in the gap (6) count as at its edge. That passed our mark. The tests of the method as it's run here weren't blind: the calculation, and our rules for which values count, were refined after results on those cases had been seen, though nothing was fitted to them."}, "values": {"host_band_gap_eV": 5.53, "stable_charges": [1, 0, -1, -2, -3, -5], "further_charges_may_be_stable": true, "transition_levels": [{"charges": "+1/0", "above_valence_band_eV": 1.41, "below_conduction_band_eV": 4.12}, {"charges": "0/-1", "above_valence_band_eV": 1.46, "below_conduction_band_eV": 4.07}, {"charges": "-1/-2", "above_valence_band_eV": 2.92, "below_conduction_band_eV": 2.61}, {"charges": "-2/-3", "above_valence_band_eV": 3.29, "below_conduction_band_eV": 2.24}, {"charges": "-3/-5", "above_valence_band_eV": 4.31, "below_conduction_band_eV": 1.22}], "capture_of_a_carrier": {"charge_before": -2, "captures": "hole", "zero_phonon_line_eV": 2.92, "relaxation_energy_eV": 1.24, "mean_phonon_energy_meV": 62, "huang_rhys_factor": 20.2, "classical_barrier_to_nonradiative_capture_eV": 0.57, "emission_peak_if_radiative_eV": 1.68, "emission_width_at_300_K_eV": 0.71}}}, "DD-RSH-CAM": {"method": {"name": "DD-RSH-CAM supercell at one k-point, with the atoms relaxed from where r²SCAN left them after a search in PBEsol, and from the structures that were supplied afterwards, and corrected for its size, with r²SCAN's changes of energy in a larger supercell of 192 atoms", "program": "Our DFT code, after the semilocal runs in VASP 6.6.1, with our own scripts for the search, the relaxations and the size correction", "known_error": "As it's run here, against 31 measured levels of 4d and 5d metals on a site (21 in Si or Ge), this method was 0.17 eV off on average, or 13% of the gap (32% at worst), and mostly too high, where guessing mid-gap is 25% off. Any that it didn't find in the gap (6) count as at its edge. That passed our mark. It gave no value for 2 more. The tests of the method as it's run here weren't blind: the calculation, and our rules for which values count, were refined after results on those cases had been seen, though nothing was fitted to them."}, "values": {"host_band_gap_eV": 6.48, "stable_charges": [1, 0, -1, -2, -3, -5], "further_charges_may_be_stable": true, "transition_levels": [{"charges": "+1/0", "above_valence_band_eV": 1.82, "below_conduction_band_eV": 4.66}, {"charges": "0/-1", "above_valence_band_eV": 2.09, "below_conduction_band_eV": 4.39}, {"charges": "-1/-2", "above_valence_band_eV": 3.23, "below_conduction_band_eV": 3.25}, {"charges": "-2/-3", "above_valence_band_eV": 3.86, "below_conduction_band_eV": 2.61}, {"charges": "-3/-5", "above_valence_band_eV": 4.97, "below_conduction_band_eV": 1.51}], "capture_of_a_carrier": {"charge_before": -1, "captures": "electron", "zero_phonon_line_eV": 3.25, "relaxation_energy_eV": 1.45, "mean_phonon_energy_meV": 73, "huang_rhys_factor": 19.9, "classical_barrier_to_nonradiative_capture_eV": 0.56, "emission_peak_if_radiative_eV": 1.8, "emission_width_at_300_K_eV": 0.81}}}}, "formation_energy_from_the_elements_in_mid_gap": {"about": "The guest comes from its element at 0 K, and any atom that it replaces returns to its own, so no compound limits their chemical potentials. The Fermi level is in the middle of HSE06's gap, and each method has its own lowest charge there. The elements have r²SCAN's structures and magnetic orders in each method, but for weak moments and moves worth under 0.05 eV, and any change that r²SCAN found in a larger supercell is added in each. Unless it's noted otherwise, the r²SCAN and rev-vdW-DF2 values are VASP's, shifted by our DFT code's difference from it on single points in r²SCAN. The HSE06 value comes from the same code and supercells as its levels, with no dispersion forces. The rev-vdW-DF2 value comes from single points in VASP on r²SCAN's structures and spins, at each charge within 0.5 eV of the lowest in r²SCAN. HSE06's and rev-vdW-DF2's formation energies haven't been checked against measurements. HSE06's value rests on elemental Zr, and a hybrid is poorly suited to a metal with partly filled d bands.", "r²SCAN": {"program": "VASP, shifted towards our DFT code", "charge": -1, "energy_eV": 11.38}, "HSE06": {"program": "our DFT code", "charge": -1, "energy_eV": 11.68, "by_charge_with_fermi_level_at_valence_band_top_eV": {"+1": 11.58, "0": 12.99, "−1": 14.45, "−2": 17.37, "−3": 20.66, "−5": 29.27}}, "rev-vdW-DF2": {"program": "VASP, shifted towards our DFT code", "charge": -1, "energy_eV": 10.73}, "agreement": {"on_the_sign": "they agree", "spread_eV": 0.95, "spread_as_percent_of_the_mean_size": 8}}, "explaining_quantities": {"about": "These are for the first supercell, and the charges that came out stable, except those whose energy is only an estimate. Each functional relaxes from the last one's structure, and stops once it's predicted to gain under 8 meV more (16 in r²SCAN, after its first step), so distances may be a few hundredths of an Å off its own minimum, or still the last one's. One k-point can split bonds that should be equal, by as much as 6% for a soft centre in a narrow gap, and so a splitting of that size doesn't show a real distortion. A guest's move off its site may be false too. Orbitals are Kohn–Sham ones at the supercell's one k-point, which misses the band edges, and count from that functional's own valence-band top with no correction for the cell's charge, so they aren't transition levels. The nearest atoms needn't all be bonded.", "host_band_edges_on_r²SCAN's_structure_with_the_mean_potentials_aligned": {"r²SCAN": {"valence_band_top_eV": 0.0, "conduction_band_bottom_eV": 4.39}, "HSE06": {"valence_band_top_eV": -0.73, "conduction_band_bottom_eV": 4.77}}, "host_static_permittivity_in_r²SCAN_principal_values": [21.9, 27.6, 28.1], "r²SCAN": {"moments_and_shares": "within VASP's atomic spheres", "nearest_atoms_of_the_replaced_atom_Å": {"O": [2.04, 2.13, 2.14, 2.16, 2.16, 2.26, 2.26]}, "by_charge": {"+1": {"no_atom_moved_in_this_functional": true, "nearest_atoms_Å": {"O": [2.01, 2.02, 2.03, 2.04, 2.06, 2.08, 2.92]}, "guest_off_its_site_Å": 0.35, "largest_move_of_a_host_atom_Å": 0.33, "the_cell's_moment_μB": 0, "highest_filled_orbital": {"eV": -0.08, "percent_on_the_guest": 0}, "lowest_empty_orbital": {"eV": 1.46, "percent_on_the_guest": 40}}, "0": {"no_atom_moved_in_this_functional": true, "nearest_atoms_Å": {"O": [2.01, 2.03, 2.06, 2.07, 2.26, 2.56, 2.76]}, "guest_off_its_site_Å": 0.29, "largest_move_of_a_host_atom_Å": 0.44, "the_cell's_moment_μB": 1, "moment_on_the_guest_μB": 0.32, "highest_filled_orbital": {"eV": 0.21, "percent_on_the_guest": 28}, "lowest_empty_orbital": {"eV": 1.18, "percent_on_the_guest": 38}}, "-1": {"no_atom_moved_in_this_functional": true, "nearest_atoms_Å": {"O": [1.99, 2.02, 2.06, 2.07, 2.63, 2.69, 2.81]}, "guest_off_its_site_Å": 0.28, "largest_move_of_a_host_atom_Å": 0.87, "the_cell's_moment_μB": 0, "highest_filled_orbital": {"eV": 0.44, "percent_on_the_guest": 29}, "lowest_empty_orbital": {"eV": 2.53, "percent_on_the_guest": 48}}, "-2": {"no_atom_moved_in_this_functional": true, "nearest_atoms_Å": {"O": [2.07, 2.16, 2.22, 2.22, 2.62, 2.69, 2.8]}, "guest_off_its_site_Å": 0.31, "largest_move_of_a_host_atom_Å": 0.88, "the_cell's_moment_μB": 1, "moment_on_the_guest_μB": 0.52, "highest_filled_orbital": {"eV": 1.8, "percent_on_the_guest": 49}, "lowest_empty_orbital": {"eV": 2.85, "percent_on_the_guest": 56}}, "-3": {"nearest_atoms_Å": {"O": [2.07, 2.1, 2.26, 2.64, 2.82], "Zr": [2.88, 2.91]}, "guest_off_its_site_Å": 1.06, "largest_move_of_a_host_atom_Å": 0.78, "the_cell's_moment_μB": 0, "highest_filled_orbital": {"eV": 1.17, "percent_on_the_guest": 48}, "lowest_empty_orbital": {"eV": 4.4, "percent_on_the_guest": 7}}, "-5": {"nearest_atoms_Å": {"O": [2.39, 2.48, 2.99, 2.99], "Zr": [2.74, 2.78, 2.96]}, "guest_off_its_site_Å": 1.34, "largest_move_of_a_host_atom_Å": 2.03, "the_cell's_moment_μB": 0, "highest_filled_orbital": {"eV": 1.72, "percent_on_the_guest": 38}, "lowest_empty_orbital": {"eV": 4.36, "percent_on_the_guest": 4}}}}, "HSE06": {"moments_and_shares": "Hirshfeld's and Voronoi's, in our DFT code", "nearest_atoms_of_the_replaced_atom_Å": {"O": [2.04, 2.13, 2.13, 2.15, 2.16, 2.26, 2.29]}, "by_charge": {"+1": {"nearest_atoms_Å": {"O": [1.98, 1.98, 1.99, 2.02, 2.04, 2.04, 2.98]}, "guest_off_its_site_Å": 0.34, "largest_move_of_a_host_atom_Å": 0.37, "the_cell's_moment_μB": 0, "highest_filled_orbital": {"eV": -0.09, "percent_on_the_guest": 0}, "lowest_empty_orbital": {"eV": 2.92, "percent_on_the_guest": 36}}, "0": {"nearest_atoms_Å": {"O": [1.99, 1.99, 2.03, 2.04, 2.2, 2.59, 2.82]}, "guest_off_its_site_Å": 0.31, "largest_move_of_a_host_atom_Å": 0.42, "the_cell's_moment_μB": 1, "moment_on_the_guest_μB": 0.34, "highest_filled_orbital": {"eV": 0.22, "percent_on_the_guest": 24}, "lowest_empty_orbital": {"eV": 2.41, "percent_on_the_guest": 33}}, "-1": {"nearest_atoms_Å": {"O": [1.98, 1.99, 2.04, 2.06, 2.61, 2.69, 2.83]}, "guest_off_its_site_Å": 0.27, "largest_move_of_a_host_atom_Å": 0.85, "the_cell's_moment_μB": 0, "highest_filled_orbital": {"eV": 0.45, "percent_on_the_guest": 23}, "lowest_empty_orbital": {"eV": 3.93, "percent_on_the_guest": 41}}, "-2": {"nearest_atoms_Å": {"O": [2.08, 2.16, 2.23, 2.23, 2.61, 2.66, 2.79]}, "guest_off_its_site_Å": 0.26, "largest_move_of_a_host_atom_Å": 0.84, "the_cell's_moment_μB": 1, "moment_on_the_guest_μB": 0.55, "highest_filled_orbital": {"eV": 1.72, "percent_on_the_guest": 40}, "lowest_empty_orbital": {"eV": 4.07, "percent_on_the_guest": 51}}, "-3": {"nearest_atoms_Å": {"O": [2.07, 2.09, 2.27, 2.66, 2.87], "Zr": [2.9, 2.91]}, "guest_off_its_site_Å": 1.05, "largest_move_of_a_host_atom_Å": 0.76, "the_cell's_moment_μB": 0, "highest_filled_orbital": {"eV": 1.27, "percent_on_the_guest": 41}, "lowest_empty_orbital": {"eV": 5.56, "percent_on_the_guest": 4}}, "-5": {"nearest_atoms_Å": {"O": [2.38, 2.46, 2.99, 3.0], "Zr": [2.75, 2.77, 2.97]}, "guest_off_its_site_Å": 1.33, "largest_move_of_a_host_atom_Å": 2.0, "the_cell's_moment_μB": 0, "highest_filled_orbital": {"eV": 2.11, "percent_on_the_guest": 36}, "lowest_empty_orbital": {"eV": 5.41, "percent_on_the_guest": 6}}}}, "DD-RSH-CAM": {"moments_and_shares": "Hirshfeld's and Voronoi's, in our DFT code", "nearest_atoms_of_the_replaced_atom_Å": {"O": [2.04, 2.12, 2.12, 2.13, 2.17, 2.26, 2.32]}, "by_charge": {"+1": {"nearest_atoms_Å": {"O": [1.97, 1.97, 1.99, 2.01, 2.01, 2.04, 3.04]}, "guest_off_its_site_Å": 0.35, "largest_move_of_a_host_atom_Å": 0.39, "the_cell's_moment_μB": 0, "highest_filled_orbital": {"eV": -0.09, "percent_on_the_guest": 0}, "lowest_empty_orbital": {"eV": 4.03, "percent_on_the_guest": 36}}, "0": {"nearest_atoms_Å": {"O": [1.99, 2.0, 2.04, 2.04, 2.25, 2.61, 2.85]}, "guest_off_its_site_Å": 0.29, "largest_move_of_a_host_atom_Å": 0.47, "the_cell's_moment_μB": 1, "moment_on_the_guest_μB": 0.25, "highest_filled_orbital": {"eV": 0.09, "percent_on_the_guest": 18}, "lowest_empty_orbital": {"eV": 3.52, "percent_on_the_guest": 25}}, "-1": {"nearest_atoms_Å": {"O": [1.99, 2.0, 2.05, 2.06, 2.59, 2.67, 2.86]}, "guest_off_its_site_Å": 0.26, "largest_move_of_a_host_atom_Å": 0.83, "the_cell's_moment_μB": 0, "highest_filled_orbital": {"eV": 0.51, "percent_on_the_guest": 21}, "lowest_empty_orbital": {"eV": 4.81, "percent_on_the_guest": 41}}, "-2": {"nearest_atoms_Å": {"O": [2.08, 2.16, 2.23, 2.25, 2.56, 2.64, 2.81]}, "guest_off_its_site_Å": 0.25, "largest_move_of_a_host_atom_Å": 0.8, "the_cell's_moment_μB": 1, "moment_on_the_guest_μB": 0.57, "highest_filled_orbital": {"eV": 1.47, "percent_on_the_guest": 36}, "lowest_empty_orbital": {"eV": 5.09, "percent_on_the_guest": 52}}, "-3": {"nearest_atoms_Å": {"O": [2.07, 2.13, 2.28, 2.65, 2.86], "Zr": [2.93, 2.94]}, "guest_off_its_site_Å": 1.0, "largest_move_of_a_host_atom_Å": 0.77, "the_cell's_moment_μB": 0, "highest_filled_orbital": {"eV": 1.32, "percent_on_the_guest": 41}, "lowest_empty_orbital": {"eV": 6.51, "percent_on_the_guest": 4}}, "-5": {"nearest_atoms_Å": {"O": [2.39, 2.44, 2.97, 3.0], "Zr": [2.76, 2.77, 3.01]}, "guest_off_its_site_Å": 1.28, "largest_move_of_a_host_atom_Å": 1.99, "the_cell's_moment_μB": 0, "highest_filled_orbital": {"eV": 2.55, "percent_on_the_guest": 38}, "lowest_empty_orbital": {"eV": 6.3, "percent_on_the_guest": 7}}}}}, "structure": {"host": {"relaxed_in": "r²SCAN", "relaxed_by": "our DFT code", "cell": {"a": 5.286, "b": 5.072, "c": 5.097}, "sites": [["Zr", "4a", 0.0306, 0.2335, 0], ["O", "4a", 0.1342, 0.4323, 0.3583], ["O", "4a", 0.2294, 0.9637, 0.7512]], "starting_structure": "a calculated one from the Materials Project"}, "defect_in_r²SCAN": {"supercell_vectors_Å": [[10.572, 0.0, 0.0], [5.286, -10.144, 0.0], [5.286, 0.0, -10.195]], "the_16_nearest_atoms_from_the_guest_by_charge_Å": {"+1": [["O", 1.57, 0.91, -0.85], ["O", 1.06, -1.37, 1.04], ["O", 0.25, 0.94, 1.78], ["O", -1.04, 1.52, -0.88], ["O", -1.51, -1.03, 0.94], ["O", 0.64, -1.3, -1.5], ["O", -2.06, -1.27, -1.64], ["Zr", 2.16, -0.03, 2.38], ["O", -2.34, 1.67, 1.64], ["Zr", -0.57, -2.45, 2.32], ["Zr", 2.06, -0.08, -2.79], ["Zr", 2.44, -2.49, -0.23], ["Zr", 2.42, 2.71, -0.2], ["O", 0.31, 0.93, -3.52], ["Zr", -0.61, 2.73, 2.37], ["Zr", -0.64, -2.43, -2.76]], "0": [["O", -0.97, 1.53, -0.87], ["O", 1.62, 0.84, -0.88], ["O", -1.48, -1.05, 0.97], ["O", 1.12, -1.42, 1.0], ["O", 0.42, 0.85, 2.05], ["O", 1.09, -1.68, -1.59], ["O", -1.83, -1.28, -1.62], ["O", -2.21, 1.61, 1.65], ["Zr", 2.27, -0.13, 2.36], ["Zr", -0.44, -2.48, 2.29], ["Zr", 2.18, -0.2, -2.78], ["Zr", 2.54, -2.51, -0.28], ["Zr", -0.49, 2.66, 2.39], ["O", 0.43, 0.84, -3.5], ["Zr", 2.54, 2.6, -0.22], ["Zr", -0.44, -2.48, -2.75]], "-1": [["O", -0.96, 1.52, -0.85], ["O", 1.62, 0.81, -0.9], ["O", 1.12, -1.41, 1.0], ["O", -1.48, -1.07, 0.96], ["O", 0.39, 0.74, 2.49], ["O", 1.17, -1.8, -1.64], ["O", -1.84, -1.35, -1.64], ["O", -2.2, 1.56, 1.69], ["Zr", 2.25, -0.17, 2.42], ["Zr", -0.43, -2.5, 2.28], ["Zr", 2.19, -0.25, -2.78], ["Zr", -0.46, 2.55, 2.47], ["Zr", 2.53, 2.55, -0.2], ["Zr", 2.56, -2.54, -0.27], ["O", 0.44, 0.81, -3.5], ["Zr", -0.4, 2.49, -2.73]], "-2": [["O", -0.98, 1.59, -0.9], ["O", 1.73, 0.83, -0.99], ["O", 1.16, -1.55, 1.08], ["O", -1.55, -1.2, 1.04], ["O", 0.38, 0.66, 2.5], ["O", 1.17, -1.81, -1.62], ["O", -1.83, -1.37, -1.61], ["O", -2.2, 1.51, 1.69], ["Zr", 2.23, -0.24, 2.41], ["Zr", -0.43, -2.54, 2.3], ["Zr", -0.46, 2.49, 2.46], ["Zr", 2.19, -0.26, -2.77], ["Zr", 2.53, 2.5, -0.2], ["Zr", 2.55, -2.56, -0.24], ["O", 0.45, 0.79, -3.52], ["Zr", -0.4, 2.46, -2.71]], "-3": [["O", -0.12, 0.0, 2.06], ["O", 1.31, 0.43, -1.59], ["O", -1.52, 0.94, -1.39], ["O", 0.83, -2.34, 0.91], ["O", -1.99, -1.84, 0.8], ["Zr", 1.79, -0.85, 2.09], ["Zr", 2.12, 1.93, -0.5], ["Zr", -0.87, 1.93, 2.14], ["O", 0.71, -2.27, -1.87], ["O", 2.63, 0.89, 1.35], ["O", -2.62, 0.94, 1.37], ["O", 0.75, 2.9, 0.82], ["O", 0.52, 2.97, -1.74], ["O", -2.21, -1.95, -1.89], ["Zr", -0.81, 1.86, -3.03], ["Zr", -3.11, 1.9, -0.53]], "-5": [["O", 2.27, -0.37, -0.67], ["O", 0.7, -0.42, 2.34], ["Zr", -2.38, 1.35, 0.1], ["Zr", -0.2, 1.32, -2.44], ["Zr", -0.14, 1.36, 2.63], ["O", -2.16, 0.84, -1.9], ["O", 1.3, 2.39, -1.25], ["O", -2.01, 0.49, 2.2], ["O", -1.32, -2.34, 1.41], ["O", -1.41, -2.42, -1.31], ["O", 1.5, 2.41, 1.34], ["Zr", 2.86, 1.37, 0.04], ["O", 0.86, -0.3, -3.09], ["O", -3.19, -0.53, -0.26], ["O", -1.19, 2.79, 1.37], ["O", -1.24, 2.91, -1.14]]}}}, "notes": {"on all the methods": ["Charges from +1 to −5 were calculated, in a supercell of 96 atoms whose images lie 10.6 Å apart. There, at one mean-value k-point, away from Γ, VASP relaxed 117 defect structures with PBEsol, and then, with r²SCAN, the best at each charge that the defect held. A relaxation stops, often at its first step in the second functional, once it is predicted to gain under 4 meV more in the first or 8 meV in the second (16 after its first step), and that gain is counted. One that runs out of steps may have up to 50 meV left. The size correction (after Kumagai and Oba) uses a static permittivity of 22 to 28 by axis. Of the structures in PBEsol, 60 began from random distortions, at charges of +1, 0, −1, −2 and −3. Where PBEsol left other forms near the best there, the lowest few were relaxed in r²SCAN too. Last, eleven in PBEsol began from the best structure of a nearby charge. That stage found no clearly lower state that is counted. Since the first supercell's size can decide between close structures, one more of them, at a charge of −3, was relaxed in r²SCAN in a larger one too. No clearly lower state came of that. After all that, two more structures were supplied, since other runs of ours suggested a lower state or a further stable charge. At −5 there was one that we had relaxed from the same defect's structure in a like crystal. At −4 there was one that we had relaxed from the structure that was supplied at the next charge. Each was relaxed in r²SCAN in the first supercell and, if it was sound there, in the larger one, which decides. At −4 and −5 it gave the only state that the defect holds by itself in r²SCAN. This study's search in PBEsol hadn't reached −4 and −5.", "Only the nearest neighbours are listed, so longer bonds may be left out.", "Every value leaves out spin–orbit coupling, which in r²SCAN hardly changes the host's gap. It is strong in the 5d shell of Au, so any level or spin that involves that shell is less sure.", "The host was relaxed with its symmetry kept. On a coarser k-mesh that both codes took, VASP's gap with the supercell's PAW files differs from our DFT code's in HSE06 by +0.004 eV (+0.1%), and in DD-RSH-CAM by +0.013 eV (+0.2%).", "DD-RSH-CAM's share of exact exchange comes from the electronic permittivity in r²SCAN, and wasn't made self-consistent. Fitted to the screening in the random-phase approximation on r²SCAN's bands, its inverse range is 1.49 Å⁻¹.", "The search can still miss a lower structure. In 91 settled defects of a random sample, twelve further random starting structures at each charge that they held lowered the least energy at some Fermi level by over 0.1 eV in 11, in r²SCAN's first supercell. The median of those falls was 0.4 eV (17% of the gap), and the largest 1.9 eV. Counting unstable charges too, 27 of 424 states fell by over 0.1 eV. This record's values include no such further random structures.", "To scale any error here, 0.1 eV is 1.8% of this crystal's gap in HSE06. The tests and other runs of ours that the methods' notes cite mostly used earlier builds of the programs."], "on r²SCAN": ["Aligned by the mean electrostatic potential, HSE06's valence-band top lies 0.73 eV below r²SCAN's, and its conduction-band bottom 0.38 eV above r²SCAN's, whose gap is 4.39 eV with the supercell's settings. Unless it is said below, a deep level stays put while those edges move, so its depth changes by that edge's shift.", "With r²SCAN, VASP also relaxed the states that are stable or nearly so in a larger supercell, of 192 atoms whose images lie 14.4 Å apart, and corrected them likewise. That changed their energies by +0.02 eV at +1, 0.00 eV at 0, −0.01 eV at −1, −0.05 eV at −2, −0.05 eV at −3, −0.39 eV at −4 and −0.39 eV at −5. The results include those changes, while the structures and the relaxation that follows a capture are the first cell's. Any other charge takes the change of the nearest one that was repeated. Counting from the valence-band top, the first cell alone gave (+1/0) at 1.42 eV; (0/−1) at 1.59 eV; (−1/−2) at 3.03 eV; (−2/−3) at 3.36 eV; (−3/−5) at 4.39 eV. A still larger cell might move (−3/−5) by up to as much again, either way.", "The level (−3/−5) takes more than one electron at once (negative U), and there the charge −4 lies 0.80 eV higher.", "At a charge of −2, with one unpaired electron and 54% of the atoms' spin on one Au, it has 4 O at 2.07 to 2.22 Å, where Zr had 7 O at 2.04 to 2.27 Å (of which 3 O are now 2.62 to 2.80 Å away), and lies 0.3 Å off the site, and one O atom has moved 0.9 Å away from the defect's site. At a charge of 0, with one unpaired electron and 70% of the atoms' spin on one O and one Au, it has 5 O at 2.01 to 2.26 Å, where Zr had 7 O at 2.04 to 2.27 Å (of which 2 O are now 2.56 to 2.76 Å away), and lies 0.3 Å off the site. At a charge of +1, it has 6 O at 2.01 to 2.08 Å, where Zr had 7 O at 2.04 to 2.27 Å (of which 1 O is now 2.92 Å away), and lies 0.3 Å off the site. At a charge of −3, it has 3 O at 2.07 to 2.26 Å, where Zr had 7 O at 2.04 to 2.27 Å (of which 4 O are now 2.64 to 3.50 Å away), and lies 1.1 Å off the site, and one O atom has moved 0.8 Å away from the defect's site.", "Of that relaxation, 0.29 eV is the correction for the cell's size, mostly for the ions' polarisation beyond it. The motion and its forces are only those within the cell. By the forces that set off that motion, the phonons' mean energy is 60 meV, and so the Huang–Rhys factor is 17. That makes the band 0.58 eV wide at half its height in the cold, and 0.64 eV at 300 K. The two states' parabolas cross 0.99 eV up, which is the classical barrier to capture without light. Any error in HSE06's gap passes into these energies. Stiff modes rule the phonons' mean energy, so the Huang–Rhys factor is a lower bound. This isn't the light of a transition within Au's own d or f shells, which wasn't calculated. The hole is taken from its band's edge, though by this method it first traps itself in this crystal, by 0.52 eV, which would lower the zero-phonon line by as much. In our tests of an earlier version of this method in GaN, emission peaks were 0.15 to 0.9 eV too low, or 4 to 26% of its gap.", "Where Au has a partly filled d or f shell, its levels are less sure, since r²SCAN misplaces such a shell. At a charge of −5 the correction for the cell's size is 2.0 eV. It takes the charge as a point, and hasn't been tested here at so high a charge, so what rests on that state is less sure than usual. The study stops at a charge of −5, though the defect may have room for more electrons. So a level may be missing, and the formation energy too high where the Fermi level is high.", "O₂ is taken as no richer than at 1000 K and 1 bar, and all else is at 0 K. With the Fermi level less than 1.67 eV below the conduction-band bottom its energy is below zero, so it would form until it had pushed the Fermi level back.", "The size correction reaches 2.0 eV in the first supercell, so the energy at a charge of −5 is less sure. The charge 0 is stable by only 0.09 eV, which is within this method's error, so it may not be stable at all. Its structure at a charge of −5 isn't described here, and may differ by bonds that are broken or made. HSE06 often makes so wide a gap too narrow, by a few tenths of an eV or, in the widest, by over 2 eV, so levels may lie further from one edge or both than is given, and one just inside the true gap may be missed. The edges' error also passes into the formation energies of charged states, and of those with a shallow or localised carrier.", "The chemical potentials rest on energies at 0 K in r²SCAN, by our DFT code, of the elements, the host and any competing phases, each relaxed within its symmetry and searched for lower magnetic states in small cells. Those phases were picked from lists of known and predicted crystals by earlier calculations and learned potentials' estimates, so one may have been missed. Unmeasured cells that seem to be only the host with a little of the guest weren't counted."], "on HSE06": ["Our DFT code then relaxed the perfect cell and seven of the defect's structures in HSE06, on the same lattice. The perfect cell's atoms moved by up to 0.02 Å, which gained 0.05 eV, and the defect's structures were given the same moves beforehand. The valence-band top and the gap of 5.53 eV are HSE06's by our DFT code for the crystal's own cell, whose atoms were relaxed likewise, but on a k-mesh and with its symmetry kept. That widened the gap by 0.03 eV.", "At each structure's end our DFT code searched for a lower electronic state, with the net spin free. The atoms were held in that search, so it can miss a state that is lower only once they have moved. For the states that count it found none more than 0.03 eV lower.", "Last, this hybrid relaxed the defect straight from each supplied structure. At −4 and −5 that gave the state that counts, whose gain on relaxing is from there.", "With r²SCAN, VASP also relaxed the states that are stable or nearly so in a larger supercell, of 192 atoms whose images lie 14.4 Å apart, and corrected them likewise. That changed their energies by +0.02 eV at +1, 0.00 eV at 0, −0.01 eV at −1, −0.05 eV at −2, −0.05 eV at −3, −0.39 eV at −4 and −0.39 eV at −5. HSE06 wasn't run in that cell, and its energies at those charges are given the same changes. A still larger cell might move a level by up to as much again, either way. Any other charge takes the change of the nearest one that was repeated.", "As the Fermi level rises through the gap, the defect's charge goes from +1 to 0, then −1, then −2, then −3, then −5. (+1/0) lies 1.41 eV above the valence-band top and 4.12 eV below the conduction-band bottom. (0/−1) lies 1.46 eV above the valence-band top and 4.07 eV below the conduction-band bottom. (−1/−2) lies 2.92 eV above the valence-band top and 2.61 eV below the conduction-band bottom. (−2/−3) lies 3.29 eV above the valence-band top and 2.24 eV below the conduction-band bottom. (−3/−5) lies 4.31 eV above the valence-band top and 1.22 eV below the conduction-band bottom. It takes more than one electron at once (negative U), and there the charge −4 lies 0.90 eV higher.", "At a charge of −1, it has 4 O at 1.98 to 2.06 Å, where Zr had 7 O at 2.04 to 2.29 Å (of which 3 O are now 2.61 to 2.83 Å away), and lies 0.3 Å off the site, and one O atom has moved 0.9 Å away from the defect's site. At a charge of −2, with one unpaired electron and 54% of the atoms' spin on one Au, it has 4 O at 2.08 to 2.23 Å, where Zr had 7 O at 2.04 to 2.29 Å (of which 3 O are now 2.61 to 2.79 Å away), and lies 0.3 Å off the site, and one O atom has moved 0.8 Å away from the defect's site. At a charge of +1, it has 6 O at 1.98 to 2.04 Å, where Zr had 7 O at 2.04 to 2.29 Å (of which 1 O is now 2.98 Å away), and lies 0.3 Å off the site. At a charge of −3, it has 3 O at 2.07 to 2.27 Å, where Zr had 7 O at 2.04 to 2.29 Å (of which 4 O are now 2.66 to 3.53 Å away), and lies 1.0 Å off the site, and one O atom has moved 0.8 Å away from the defect's site.", "The defect's own relaxation in HSE06 gained 0.08 eV at +1, 0.05 eV at 0, 0.02 eV at −1, 0.02 eV at −2, 0.03 eV at −3, 0.08 eV at −4 and 0.04 eV at −5.", "At a charge of −2 the defect can capture a hole from the valence-band top, which frees 2.92 eV. The atoms then move, by 2.1 amu^½ Å in mass-weighted distance, and give 1.24 eV to phonons, so the emission peaks at 1.68 eV. Of that relaxation, 0.30 eV is the correction for the cell's size, mostly for the ions' polarisation beyond it. The motion and its forces are only those within the cell. By the forces that set off that motion, the phonons' mean energy is 62 meV, and so the Huang–Rhys factor is 20. That makes the band 0.65 eV wide at half its height in the cold, and 0.71 eV at 300 K. The two states' parabolas cross 0.57 eV up, which is the classical barrier to capture without light. Any error in HSE06's gap passes into these energies. Stiff modes rule the phonons' mean energy, so the Huang–Rhys factor is a lower bound. This isn't the light of a transition within Au's own d or f shells, which wasn't calculated. This hybrid's light, as it's calculated here, wasn't checked against measurement.", "Where Au has a partly filled d or f shell, its levels are less sure, since its starting structures and spins come mostly from semilocal functionals, and a hybrid too can misplace such a shell. At a charge of −5 the correction for the cell's size is 2.0 eV. It takes the charge as a point, and hasn't been tested here at so high a charge, so what rests on that state is less sure than usual. The study stops at a charge of −5, though the defect may have room for more electrons. So a level may be missing where the Fermi level is high.", "The charge 0 is stable by only 0.03 eV, which is within this method's error, so it may not be stable at all. HSE06 often makes so wide a gap too narrow, by a few tenths of an eV or, in the widest, by over 2 eV, so levels may lie further from one edge or both than is given, and one just inside the true gap may be missed.", "The search can miss holes that are trapped on separate anions, and the hybrid was given a further start for them only where its notes say so, on one choice of atoms. So a state with several holes may lie lower than any here, by some tenths of an eV or more, which would move or add levels on the valence band's side."], "on DD-RSH-CAM": ["Our DFT code then relaxed the perfect cell and seven of the defect's structures in DD-RSH-CAM, on the same lattice. The perfect cell's atoms moved by up to 0.06 Å, which gained 0.20 eV, and the defect's structures were given the same moves beforehand. The valence-band top and the gap of 6.48 eV are DD-RSH-CAM's by our DFT code for the crystal's own cell, whose atoms were relaxed likewise, but on a k-mesh and with its symmetry kept. That widened the gap by 0.08 eV. DD-RSH-CAM's share of exact exchange falls from 100% at short range to 20% at long range, which is the inverse of the crystal's electronic permittivity, and is half way between at 0.3 Å. Where a band edge is made of d levels whose shell isn't full, DD-RSH-CAM's gap can be far too wide: by 1 to 3 eV in the monoxides from MnO to NiO (Liu et al., 2020, J. Phys.: Condens. Matter 32, 015502). In our tests it is 0.7 eV too wide in TiO₂, whose shell is empty, and in LiCoO₂, whose cobalt has no moment, it is 6.5 eV where HSE06 gives 4.2.", "At each structure's end our DFT code searched for a lower electronic state, with the net spin free. The atoms were held in that search, so it can miss a state that is lower only once they have moved. For the states that count it found none more than 0.03 eV lower.", "Last, this hybrid relaxed the defect straight from each supplied structure. At −4 and −5 that gave the state that counts, whose gain on relaxing is from there.", "With r²SCAN, VASP also relaxed the states that are stable or nearly so in a larger supercell, of 192 atoms whose images lie 14.4 Å apart, and corrected them likewise. That changed their energies by +0.02 eV at +1, 0.00 eV at 0, −0.01 eV at −1, −0.05 eV at −2, −0.05 eV at −3, −0.39 eV at −4 and −0.39 eV at −5. DD-RSH-CAM wasn't run in that cell, and its energies at those charges are given the same changes. A still larger cell might move a level by up to as much again, either way. Any other charge takes the change of the nearest one that was repeated.", "As the Fermi level rises through the gap, the defect's charge goes from +1 to 0, then −1, then −2, then −3, then −5. (+1/0) lies 1.82 eV above the valence-band top and 4.66 eV below the conduction-band bottom. (0/−1) lies 2.09 eV above the valence-band top and 4.39 eV below the conduction-band bottom. (−1/−2) lies 3.23 eV above the valence-band top and 3.25 eV below the conduction-band bottom. (−2/−3) lies 3.86 eV above the valence-band top and 2.61 eV below the conduction-band bottom. (−3/−5) lies 4.97 eV above the valence-band top and 1.51 eV below the conduction-band bottom. It takes more than one electron at once (negative U), and there the charge −4 lies 0.78 eV higher.", "That puts (+1/0) 4.09 eV, (0/−1) 3.91 eV, (−1/−2) 2.51 eV, (−2/−3) 2.14 eV and (−3/−5) 1.28 eV below HSE06's conduction-band bottom.", "At a charge of −2, with one unpaired electron and 55% of the atoms' spin on one Au, it has 4 O at 2.08 to 2.25 Å, where Zr had 7 O at 2.03 to 2.33 Å (of which 3 O are now 2.56 to 2.81 Å away), and lies 0.3 Å off the site, and one O atom has moved 0.8 Å away from the defect's site. At a charge of +1, it has 6 O at 1.97 to 2.04 Å, where Zr had 7 O at 2.03 to 2.33 Å (of which 1 O is now 3.04 Å away), and lies 0.3 Å off the site. At a charge of −3, it has 3 O at 2.07 to 2.28 Å, where Zr had 7 O at 2.03 to 2.33 Å (of which 4 O are now 2.65 to 3.51 Å away), and lies 1.0 Å off the site, and one O atom has moved 0.8 Å away from the defect's site.", "The defect's own relaxation in DD-RSH-CAM gained 0.13 eV at +1, 0.12 eV at 0, 0.07 eV at −1, 0.08 eV at −2, 0.11 eV at −3, 0.26 eV at −4 and 0.21 eV at −5.", "At a charge of −1 the defect can capture an electron from the conduction-band bottom, which frees 3.25 eV. The atoms then move, by 2.2 amu^½ Å in mass-weighted distance, and give 1.45 eV to phonons, so the emission peaks at 1.80 eV. Of that relaxation, 0.32 eV is the correction for the cell's size, mostly for the ions' polarisation beyond it. The motion and its forces are only those within the cell. By the forces that set off that motion, the phonons' mean energy is 73 meV, and so the Huang–Rhys factor is 20. That makes the band 0.76 eV wide at half its height in the cold, and 0.81 eV at 300 K. The two states' parabolas cross 0.56 eV up, which is the classical barrier to capture without light. Any error in DD-RSH-CAM's gap passes into these energies. Stiff modes rule the phonons' mean energy, so the Huang–Rhys factor is a lower bound. This isn't the light of a transition within Au's own d or f shells, which wasn't calculated. This hybrid's light, as it's calculated here, wasn't checked against measurement.", "Where Au has a partly filled d or f shell, its levels are less sure, since its starting structures and spins come mostly from semilocal functionals, and a hybrid too can misplace such a shell. At a charge of −5 the correction for the cell's size is 2.1 eV. It takes the charge as a point, and hasn't been tested here at so high a charge, so what rests on that state is less sure than usual. The study stops at a charge of −5, though the defect may have room for more electrons. So a level may be missing where the Fermi level is high.", "The search can miss holes that are trapped on separate anions, and the hybrid was given a further start for them only where its notes say so, on one choice of atoms. So a state with several holes may lie lower than any here, by some tenths of an eV or more, which would move or add levels on the valence band's side."]}, "run_times": ["HSE06 single point, with a search for lower states, in our DFT code (96 atoms): 512 s on 8 vCPUs (AMD EPYC).", "HSE06 relaxation, with a search for lower states, in our DFT code, 5 runs (96 atoms): 405 to 1,506 s each on 8 vCPUs (AMD EPYC).", "HSE06 band edges of the host in our DFT code (12 atoms): 16 s on 16 vCPUs (AMD EPYC).", "HSE06 relaxation of the host's own cell in our DFT code (12 atoms): 37 s on 8 vCPUs (AMD EPYC).", "HSE06 band edges of the host in our DFT code (12 atoms): 73 s on 8 vCPUs (Intel Xeon).", "HSE06 relaxation, with a search for lower states, in our DFT code (96 atoms): 19 s on one H200.", "DD-RSH-CAM single point, with a search for lower states, in our DFT code, 2 runs (96 atoms): 825 to 1,116 s each on 8 vCPUs (AMD EPYC).", "DD-RSH-CAM relaxation, with a search for lower states, in our DFT code, 6 runs (96 atoms): 855 to 1,739 s each on 8 vCPUs (AMD EPYC).", "DD-RSH-CAM band edges of the host in our DFT code (12 atoms): 26 s on 16 vCPUs (AMD EPYC).", "DD-RSH-CAM relaxation of the host's own cell in our DFT code (12 atoms): 79 s on 8 vCPUs (AMD EPYC).", "DD-RSH-CAM band edges of the host in our DFT code (12 atoms): 36 s on 8 vCPUs (AMD EPYC).", "HSE06 relaxation, with a search for lower states, in our DFT code, 2 runs (96 atoms): 21 to 46 s each on one H100.", "HSE06 single point, with a search for lower states, in our DFT code (96 atoms): 12 s on one H200.", "DD-RSH-CAM relaxation, with a search for lower states, in our DFT code, 2 runs (96 atoms): 46 to 77 s each on one H100.", "HSE06 single point of a reference in our DFT code, 2 runs (1 to 2 atoms): 15 to 41 s each on 8 vCPUs (AMD EPYC).", "r²SCAN single point, with a search for lower states, in our DFT code, 7 runs (96 atoms): 52 to 190 s each on 8 vCPUs (AMD EPYC, AMD EPYC 9755, Intel Xeon).", "r²SCAN single point of a reference in our DFT code, 2 runs (1 to 2 atoms): 7 to 8 s each on 8 vCPUs (AMD EPYC, Intel Xeon).", "G₀W₀ of the host in our DFT code (12 atoms): 18 s on 16 vCPUs (AMD EPYC).", "G₀W₀ of a doped supercell in our DFT code, 4 runs (96 atoms): 84 to 142 s each on 16 vCPUs (AMD EPYC, AMD EPYC 9755, Intel Xeon)."]}